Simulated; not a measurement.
{"formula": "Sr3ScCrO6", "space_group": "R-3c", "property": "vacancy", "of": {"defect": "Sr vacancy", "charge": 0}, "method": {"name": "r²SCAN+U (U = 1 eV on Cr) supercell, relaxed in a fixed cell", "program": "dft", "known_error": ""}, "notes": ["It is in an antiferromagnetic supercell of 88 atoms that repeats every 10.9 Å.", "In the compound the chemical potential of Sr is at most its element's, and wherever it is lower, the vacancy costs less by as much.", "Only the neutral defect was calculated, though in a crystal with a gap a charged one may cost less.", "The remaining notes are on the crystal's structure and ground state.", "In our tests on oxides, the gap in r²SCAN with a U missed measured ones by 0.5 eV on average, and was about as often too wide as too narrow.", "r²SCAN+U can choose the wrong magnetic order, or give one to a crystal that really has none."], "structure": {"cell": {"a": 9.696, "c": 10.926}, "sites": [["Sr", "18e", 0.3659, 0, 0.25], ["Sc", "6a", 0, 0, 0.25], ["Cr", "6b", 0, 0, 0], ["O", "36f", 0.0194, 0.1698, 0.3846]], "relaxed_in": "r²SCAN+U (U = 1 eV on Cr)", "starting_structure": "a calculated one from the Materials Cloud three-dimensional crystals database, as copied in the data set Massive Atomic Diversity"}, "values": {"formation_energy_with_its_atom_put_in_its_element_eV": 7.05, "element_as": "fcc Sr (space group Fm-3m, ferromagnetic in r²SCAN, unlike the real metal; the moments lower that metal by about 8 meV per Sr atom)", "change_of_net_moment_muB": 2.0}, "ground_state": {"method": "r²SCAN+U", "program": "dft", "energy_above_hull_meV_per_atom": 0, "magnetic_order": "antiferromagnetic"}, "notes_on_the_results": {"notes": ["Relaxing moves the nearest atoms: 8 O by 0.07 to 0.18 Å outwards.", "The crystal's gap in r²SCAN+U is 3.31 eV, and the vacancy leaves 2.0 empty states in it, about 0.6 eV above the valence band, and 2.0 empty states in it, about 2.0 eV above the valence band, and 2.0 empty states in it, about 2.9 eV above the valence band. Further empty levels lie down to about 0.3 eV under the conduction band, and its filled levels lie up to about 0.1 eV above the valence band.", "If Sr's charge in the crystal is +2, as was assumed, its vacancy leaves two holes. A U can hold them on single atoms, so relaxations were started with them on chosen atoms, and with none chosen. In the lowest, they go mainly to 1 Cr at 3.2 Å and 1 Cr at 4.5 Å from the empty site. The moment within those atoms' spheres is 1.6 μB, against 2.4 in the crystal. Of the four starts, two ended in that state. The start on 2 Cr at 3.2 Å ended with them on 2 Cr at 3.2 Å, 0.03 eV higher, and with a net moment of 0.0 μB in the cell against the lowest's 2.0. The start with none chosen ended with them on 2 Cr at 3.2 Å, 0.03 eV higher, and with a net moment of 0.0 μB in the cell against the lowest's 2.0. No start put a lone hole on a single anion. Other placements may be lower.", "A learned potential (PET-OMat) gave DFT its first guess, and found no other low minimum by pushing the atoms around this vacancy. Two further starting structures for DFT had a new bond between two of the vacancy's anions. Those gave no clearly lower form. Also relaxed: the same site from a starting structure with bonded anions, 2.94 eV higher (its largest move is O's 1.14 Å and its shortest new contact is O–O at 1.49 Å)."]}, "run_times": {"this_property": ["The learned potential PET-OMat, relaxations of a supercell with a vacancy (87 atoms, 1 defect position): 88 s on 16 vCPUs (AMD EPYC).", "r²SCAN+U relaxation in a fixed cell, 12 runs (4 k-points, spin-polarised): from 52 s (88 atoms, 5 steps) to 3.9 min (87 atoms, 9 steps) on 16 vCPUs (AMD EPYC), summing to 30 min.", "r²SCAN+U single point (22 atoms, 16 k-points, spin-polarised): 13 s on 4 vCPUs (AMD EPYC).", "r²SCAN+U single point, 2 runs (spin-polarised): 11 s (22 atoms, 108 k-points) and 3.1 min (87 atoms, 3×3×3 k-mesh) on 16 vCPUs (AMD EPYC).", "Together these used 9.4 vCPU-hours.", "Its runs, timed or not, include those on the perfect crystal, but not any shared ones behind its element's energy."]}}